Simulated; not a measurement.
{"formula": "MgZnSe2", "space_group": "I-42d", "property": "point defect", "of": {"defect": "Li on Mg's site"}, "method": {"name": "r²SCAN+rVV10 supercell at one k-point, searched from several starting structures in PBEsol, corrected for its size, and set against HSE06's band edges", "program": "VASP 6.6.1, with our DFT code for the band edges and the permittivity, and pydefect 0.10.1 for the correction", "known_error": "Twenty-four acceptors' levels were 0.26 eV from measured ones on average, and mostly too deep, and localised holes were up to 0.8 eV too deep; formation energies were 0.5 eV off for Schottky and Frenkel pairs, nearly all in halides, and a like calculation of neutral oxygen vacancies was 0.8 eV off."}, "notes": ["Charges from +1 to −1 were calculated, in a supercell of 48 atoms whose images lie 10.8 Å apart. There, at one mean-value k-point, away from Γ, VASP relaxed eight defect structures with PBEsol, and then, with r²SCAN+rVV10, the best at each charge that the defect held. A relaxation stops, often at its first step in the second functional, once it is predicted to gain under 4 meV more in the first or 8 meV in the second, and that gain is counted. One that runs out of steps may have up to 50 meV left. The size correction (after Kumagai and Oba) uses a static permittivity of 7.8 to 7.9 by axis.", "The remaining notes are on the crystal's structure and ground state.", "The gap in r²SCAN+rVV10 is typically 20 to 30% too narrow, by our tests."], "caution": "Some of these results are doubtful; see the notes after them.", "values": {"host_band_gap_eV": 3.06, "stable_charges": [0, -1], "further_charges_may_be_stable": true, "transition_levels": [{"charges": "0/-1", "above_valence_band_eV": 0.64, "below_conduction_band_eV": 2.42}], "formation_energy_with_fermi_level_at_valence_band_top_eV": {"+1": 1.08, "0": 0.95, "-1": 1.59}, "formation_energy_with_fermi_level_in_mid_gap_eV": 0.06, "growth_for_these_energies": {"favours_the_defect": "most", "chemical_potentials_from_elements_at_0_K_eV": {"Li": -2.1, "Mg": -2.88}, "in_equilibrium_with": ["the phases into which the crystal would decompose, in its place", "solid ZnSe from the Materials Project", "solid Li₂Se from the Materials Project", "solid MgSe₂ from the Materials Project"]}, "unpaired_electrons": {"0": 1, "-1": 0}, "capture_of_a_carrier": {"charge_before": 0, "captures": "electron", "zero_phonon_line_eV": 2.42, "relaxation_energy_eV": 0.46, "mean_phonon_energy_meV": 27, "huang_rhys_factor": 17.4, "classical_barrier_to_nonradiative_capture_eV": 2.06, "emission_peak_if_radiative_eV": 1.96, "emission_width_at_300_K_eV": 0.38}}, "structure": {"cell": {"a": 5.8, "c": 11.514}, "sites": [["Mg", "4a", 0, 0, 0], ["Zn", "4b", 0, 0, 0.5], ["Se", "8d", 0.2657, 0.25, 0.125]], "relaxed_in": "r²SCAN+rVV10", "starting_structure": "a calculated one from the Alexandria database"}, "ground_state": {"method": "r²SCAN+rVV10", "program": "our DFT code", "energy_above_hull_meV_per_atom": 25, "magnetic_order": "none"}, "notes_on_the_results": {"notes": ["Aligned by the mean electrostatic potential, HSE06's valence-band top lies 0.34 eV below r²SCAN+rVV10's, and its conduction-band bottom 0.15 eV above r²SCAN+rVV10's, whose gap is 2.57 eV with the supercell's settings. Unless it is said below, a deep level stays put while those edges move, so its depth changes by that edge's shift.", "At the level (0/−1) the hole is localised on a single Se (one with 1 Li, 1 Mg and 2 Zn neighbours), though it is at the point of spreading. Its energy is taken from the orbital that it empties, in the distorted cell with that orbital filled, since r²SCAN would spread it out, and moves with the valence-band top from r²SCAN to HSE06. It isn't known whether the defect can turn positive, since no starting structure put a second hole into the first one's distortion.", "At a charge of −1, it has 4 Se at 2.50 Å, where Mg had 4 Se at 2.56 Å. At a charge of 0 the defect has the localised hole. 52% of its orbital is on one Se, with 10% on another Se nearby. The first Se's 2 bonds to Zn, of 2.42 Å, lengthen by 0.07 Å, its bond to Li, of 2.49 Å, lengthens by 0.44 Å, and its bond to Mg, of 2.53 Å, lengthens by 0.07 Å. The Se moves 0.30 Å relative to those neighbours.", "At a charge of +1 it or the atoms near it can rearrange, but the best such structure that was found misses being stable by 0.13 eV where it comes nearest: it has 4 Se at 2.39 to 2.59 Å, where Mg had 4 Se at 2.56 Å, and lies 0.5 Å off the site, and one Se atom has moved 1.1 Å off its site.", "These energies put the crystal 25 meV per atom above its competing phases of other formulas, which is within the functional's error, so it is taken as level with them, which narrows the chemical potentials' range or fixes them.", "At a charge of 0 the defect can capture an electron from the conduction-band bottom, which frees 2.42 eV. The atoms then move, by 3.3 amu^½ Å in mass-weighted distance, and give 0.46 eV to phonons, so the emission peaks at 1.96 eV. Of that relaxation, 0.12 eV is the correction for the cell's size, mostly for the ions' polarisation beyond it. The motion and its forces are only those within the cell. By the forces that set off that motion, the phonons' mean energy is 27 meV, and so the Huang–Rhys factor is 17. That makes the band 0.26 eV wide at half its height in the cold, and 0.38 eV at 300 K. The two states' parabolas cross 2.1 eV up, which is the classical barrier to capture without light. Any error in HSE06's gap passes into these energies. Stiff modes rule the phonons' mean energy, so the Huang–Rhys factor is a lower bound. In our tests in GaN, this method's emission peaks were 0.15 to 0.9 eV too low.", "With the Fermi level less than 1.47 eV below the conduction-band bottom its energy is below zero, so it would form until it had pushed the Fermi level back.", "Only the nearest neighbours are listed, so longer bonds may be left out. HSE06 often makes so wide a gap too narrow, by a few tenths of an eV or, in the widest, by over 2 eV, so levels may lie further from one edge or both than is given, and one just inside the true gap may be missed. The edges' error also passes into the formation energies of charged states, and of those with a shallow or localised carrier.", "Another form of this crystal is 1 meV per atom lower, so this one may be unstable to a distortion that this supercell can't hold."]}, "run_times": {"this_property": ["Our DFT code, r²SCAN single point, 2 runs (8 atoms): 7 s (75 k-points) and 12 s (200 k-points) on 4 vCPUs (AMD EPYC).", "Our DFT code, r²SCAN single point with band energies, 3 runs (8 atoms): from 9 s (75 k-points, bands at 3 k-points) to 16 s (75 k-points, bands at 49 k-points) on 4 vCPUs (AMD EPYC), summing to 34 s.", "Our DFT code, HSE06 single point (8 atoms, 75 k-points): 32 s on 16 vCPUs (AMD EPYC).", "Our DFT code, r²SCAN DFPT Γ-point phonons, permittivity and Born charges with their ground state (8 atoms, 75 k-points, further k-points of its own for the field's response): 28 s on 16 vCPUs (AMD EPYC).", "pydefect, finite-size charge corrections, 11 runs: 3 to 5 s each on 4 vCPUs (AMD EPYC), summing to 41 s.", "Its runs, timed or not, include those on the perfect crystal, and any on an element, but not those behind its hull of competing phases."]}}